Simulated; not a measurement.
{"material": "amorphous SiO₂/largely crystalline HfO₂ with an oxide layer of 50% Dy and 50% Ra, at 3.6×10¹⁴ cations/cm²", "family": "thinner and thicker dipole layers between amorphous silica and largely crystalline hafnia", "design": {"dopant": "Ra", "codopant": "Dy", "share": 50, "cations": 4}, "added_cations_1e14_per_cm2": {"Dy": 1.81, "Ra": 1.81}, "method": "Learned potentials made this structure. NEP89 quenched the two films, and PET-MAD relaxed them, and then, with every mass set to 25 u, melted the middle of the stack at 5000 K, held it at 3200 K for 4.5 ps, cooled it to 1400 K in 9 ps and then to 100 K, and relaxed it. r²SCAN in our DFT code at 500 eV (PAW, Γ point, dipole correction) then relaxed it for up to 12 steps, towards 0.12 eV/Å. Atoms tagged 0 stayed where the potentials put them, and those tagged 2 moved as one body. The undoped stacks' and crystalline oxides' values were calculated beforehand in our DFT code, with the same PAW files. A threshold shift is the vacuum step of a blank, which is the same stack with a layer of HfO₂, less this stack's. The learned potential is poor for open 4f shells, so it melted Y in place of Dy, and only the DFT relaxation tells the two apart. There Dy is trivalent, with its 4f electrons held in the core, so their levels are left out of the gap. The blank's layer has as many cations as this one. What HSE06 adds to the blank is taken from a blank with eight. No cell was tested for whether bonds still join the silica to the hafnia.", "check_against_measurements": "At this dose the method failed its check. With La, Al and Y, mean shifts from the blank were 0.165 V off, where predicting no shift gives 0.166, though the three came out in the measured order. From the stack with no layer, which wasn't the check's zero, they were 0.05 V off. The measured values were interpolated or scaled from other doses, and the other elements and quantities are unchecked at this one. Measured with Dy alone, in other stacks: about −0.25 V from a 1 nm cap, of which an unknown share reached the interface (Van Elshocht et al., Journal of Vacuum Science and Technology B 27, 209, 2009). No measured shift was compared for Ra.", "limits": "There is no silicon channel, gate metal or fixed charge, and the layer was put at the interface by hand. The potentials have no explicit long-range electrostatics. PET-MAD's energies favour large dipoles more than r²SCAN's do, so it probably exaggerates differences between layers. The slab's free faces can set its gap. The melt's height is fixed by an assumed volume for each oxide, which the added thickness mostly repeats.", "note": "This is one small glass. Its step scatters from glass to glass by 0.6 to 1.2 V, depending on the layer, so only the mean of many is a prediction. A state's shares are as our DFT code divides it among the atoms, and another division would give other shares.", "caution": "Some of these results are doubtful; see the notes after them.", "zero_of_the_shifts": "The blank only adds HfO₂ to HfO₂, which should shift nothing, yet its vacuum step lies 0.21 ± 0.05 V from that of the stack with no layer, for an unknown cause. So the zero of these shifts is unsure by about that much, and those from the blank were mostly more negative than the measured ones.", "threshold_shift_of_all_cells_V": {"mean": -0.518, "standard_error": 0.079, "cells": 128, "mean_from_the_stack_with_no_layer": -0.305}, "r2SCAN": {"vacuum_step_hafnia_less_silica_eV": -1.291, "slab_gap_eV": 3.84, "highest_filled_state_shares": {"Si": 0.0, "O": 0.94, "Hf": 0.04, "Dy": 0.0, "Ra": 0.02}, "lowest_empty_state_shares": {"Si": 0.0, "O": 0.46, "Hf": 0.54, "Dy": 0.0, "Ra": 0.0}, "threshold_shift_V": 0.11, "largest_force_left_eV_per_angstrom": 0.082, "dopants": {"Dy": {"effective_coordination_number": 3.75, "oxygen_bond_angstrom": 2.16, "share_of_its_oxygens_on_Si": 0.67, "share_of_its_oxygens_on_Hf": 0.56}, "Ra": {"effective_coordination_number": 5.89, "oxygen_bond_angstrom": 2.852, "share_of_its_oxygens_on_Si": 0.17, "share_of_its_oxygens_on_Hf": 0.92}}, "Si_O_Si_bridges": 44, "oxygens_on_one_Si": 8, "O_O_bonds": 0}, "structure_from_the_learned_potentials": {"cell_angstrom": [10.5, 10.5, 28.0], "elements": "Si O O O O O O O O O Si Si O Si O O O O O Si O O Si Si Si O O Si O O O O O Si Si Si Si O O O Si O Si O O Si O Si O O O O O O O Si Si O O Si O Si Si O O Si O O O O O Si Hf Hf O Hf Hf O O O Hf O Hf O O O O O O O O O O O Hf Hf O O O O O O O O O O O Hf O O O Hf O Hf Hf O Hf O O Hf O Hf Hf O O Hf O O Hf O O Hf Hf O Hf O O O Hf O Hf O O Hf Dy Dy O Ra O O O O Ra", "tags": "010010000000111110100001100110100011110101010110101010110010011000011110111212122212222222211122112221121221121212111212122211122111212111121221111111111", "positions_angstrom": [[1.001, 0.464, 6.16], [0.668, 9.194, 9.852], [0.733, 9.462, 5.533], [10.414, 1.648, 5.818], [3.268, 8.956, 14.105], [9.079, 9.995, 8.497], [3.467, 5.588, 7.372], [7.79, 6.24, 5.172], [2.524, 7.428, 5.546], [0.857, 7.606, 7.484], [3.625, 1.691, 6.623], [9.263, 5.832, 5.754], [9.334, 4.349, 11.794], [3.52, 9.146, 12.549], [8.072, 2.232, 13.026], [6.655, 4.17, 12.006], [7.062, 6.697, 12.129], [1.061, 4.887, 7.721], [2.198, 1.175, 10.667], [0.24, 6.236, 8.114], [2.949, 3.075, 7.11], [9.174, 3.035, 7.851], [0.988, 7.881, 5.882], [5.852, 5.514, 12.432], [3.143, 4.415, 11.23], [4.939, 6.402, 5.223], [7.831, 2.153, 5.793], [0.715, 1.158, 11.335], [9.891, 7.894, 11.796], [4.55, 7.909, 7.304], [4.796, 1.515, 10.227], [6.599, 3.22, 7.851], [0.977, 0.293, 7.765], [2.572, 4.368, 7.984], [7.97, 3.241, 11.785], [0.045, 10.415, 9.001], [0.322, 4.004, 12.505], [7.215, 9.005, 10.363], [10.41, 6.859, 5.162], [4.9, 8.412, 12.005], [3.802, 6.824, 6.339], [7.911, 2.567, 10.283], [9.294, 2.764, 6.228], [7.86, 4.882, 9.344], [5.089, 1.95, 5.956], [5.619, 8.481, 10.559], [2.922, 4.228, 9.606], [7.906, 3.385, 8.828], [0.528, 2.41, 12.292], [3.947, 0.714, 7.857], [2.206, 8.458, 11.827], [9.305, 6.053, 7.378], [10.285, 1.153, 10.021], [6.349, 5.993, 7.333], [4.386, 5.421, 11.6], [3.627, 1.5, 11.331], [7.565, 9.588, 8.827], [6.233, 4.165, 5.397], [0.453, 10.305, 12.203], [6.339, 5.727, 5.727], [6.504, 0.295, 8.602], [4.961, 0.417, 9.047], [0.659, 8.852, 11.435], [2.498, 0.951, 5.712], [7.126, 8.416, 7.808], [6.422, 2.822, 6.264], [9.533, 4.225, 5.502], [0.09, 6.367, 9.675], [5.694, 7.127, 9.646], [3.563, 2.983, 11.969], [4.633, 9.485, 9.738], [5.906, 7.376, 8.039], [1.923, 3.148, 18.552], [8.063, 1.885, 19.008], [6.988, 9.616, 19.249], [8.795, 7.055, 22.41], [8.735, 8.797, 18.704], [1.791, 8.309, 20.825], [5.974, 8.054, 16.957], [1.794, 0.334, 21.02], [3.544, 9.721, 21.309], [5.294, 8.309, 20.827], [8.466, 7.791, 13.36], [0.047, 5.905, 22.833], [3.544, 3.098, 22.78], [8.794, 5.582, 21.023], [0.044, 8.345, 22.782], [5.292, 3.058, 20.824], [7.04, 3.097, 22.779], [7.043, 8.347, 22.785], [3.545, 0.658, 22.834], [5.472, 5.682, 13.969], [7.741, 6.946, 15.02], [3.526, 6.921, 15.83], [3.544, 4.47, 21.309], [0.044, 9.72, 21.311], [8.99, 2.958, 17.679], [7.157, 4.175, 19.205], [0.044, 3.097, 22.778], [7.043, 0.658, 22.838], [1.794, 3.06, 20.824], [7.938, 9.564, 13.54], [6.242, 1.75, 18.363], [3.545, 5.907, 22.836], [3.491, 4.502, 19.218], [8.793, 8.309, 20.827], [5.296, 0.334, 21.019], [1.841, 7.887, 15.193], [3.802, 0.289, 12.42], [5.293, 5.584, 21.02], [1.411, 3.72, 16.711], [7.043, 9.72, 21.313], [9.959, 1.356, 15.626], [1.795, 7.054, 22.407], [5.168, 3.552, 18.452], [10.371, 7.599, 14.386], [9.475, 7.018, 16.153], [8.793, 0.333, 21.024], [3.665, 2.465, 17.743], [5.294, 1.805, 22.407], [3.959, 9.877, 17.925], [8.794, 1.805, 22.409], [5.293, 7.055, 22.409], [7.042, 5.908, 22.833], [9.205, 5.015, 16.451], [0.119, 0.072, 17.185], [5.482, 4.899, 17.02], [0.044, 0.658, 22.834], [1.795, 1.807, 22.407], [0.208, 4.482, 19.199], [1.55, 9.597, 16.126], [5.803, 9.945, 17.566], [7.042, 4.471, 21.309], [0.05, 9.456, 19.115], [0.045, 4.47, 21.308], [8.704, 6.853, 18.192], [0.927, 6.954, 16.723], [0.151, 4.212, 14.088], [8.914, 4.883, 18.464], [1.797, 5.585, 21.017], [10.249, 3.378, 15.854], [3.54, 8.348, 22.779], [8.793, 3.059, 20.825], [5.499, 6.471, 15.815], [8.638, 6.378, 10.412], [7.921, 0.798, 14.648], [9.257, 8.935, 16.705], [3.476, 0.979, 15.561], [1.654, 4.761, 11.895], [1.07, 1.417, 18.218], [8.722, 0.386, 17.989], [6.078, 0.432, 15.821], [2.871, 7.236, 18.475]]}, "structure_after_r2SCAN": {"cell_angstrom": [10.5, 10.5, 28.0], "elements": "Si O O O O O O O O O Si Si O Si O O O O O Si O O Si Si Si O O Si O O O O O Si Si Si Si O O O Si O Si O O Si O Si O O O O O O O Si Si O O Si O Si Si O O Si O O O O O Si Hf Hf O Hf Hf O O O Hf O Hf O O O O O O O O O O O Hf Hf O O O O O O O O O O O Hf O O O Hf O Hf Hf O Hf O O Hf O Hf Hf O O Hf O O Hf O O Hf Hf O Hf O O O Hf O Hf O O Hf Dy Dy O Ra O O O O Ra", "tags": "010010000000111110100001100110100011110101010110101010110010011000011110111212122212222222211122112221121221121212111212122211122111212111121221111111111", "positions_angstrom": [[1.001, 0.464, 6.16], [0.689, 9.219, 9.846], [0.733, 9.462, 5.533], [10.414, 1.648, 5.818], [3.288, 9.117, 14.078], [9.079, 9.995, 8.497], [3.467, 5.588, 7.372], [7.79, 6.24, 5.172], [2.524, 7.428, 5.546], [0.857, 7.606, 7.484], [3.625, 1.691, 6.623], [9.263, 5.832, 5.754], [9.371, 4.398, 11.749], [3.559, 9.23, 12.524], [8.138, 2.308, 13.034], [6.705, 4.249, 12.036], [7.095, 6.771, 12.156], [1.061, 4.887, 7.721], [2.216, 1.268, 10.602], [0.24, 6.236, 8.114], [2.949, 3.075, 7.11], [9.174, 3.035, 7.851], [0.988, 7.881, 5.882], [5.896, 5.591, 12.481], [3.187, 4.477, 11.224], [4.939, 6.402, 5.223], [7.831, 2.153, 5.793], [0.746, 1.214, 11.298], [9.963, 7.931, 11.804], [4.55, 7.909, 7.304], [4.818, 1.576, 10.173], [6.599, 3.22, 7.851], [0.977, 0.293, 7.765], [2.572, 4.368, 7.984], [8.001, 3.298, 11.787], [0.042, 10.424, 9.002], [0.357, 4.058, 12.477], [7.227, 9.018, 10.361], [10.41, 6.859, 5.162], [4.942, 8.467, 12.026], [3.802, 6.824, 6.339], [7.907, 2.594, 10.296], [9.294, 2.764, 6.228], [7.872, 4.89, 9.331], [5.089, 1.95, 5.956], [5.635, 8.502, 10.568], [2.955, 4.266, 9.6], [7.906, 3.385, 8.828], [0.558, 2.465, 12.258], [3.947, 0.714, 7.857], [2.275, 8.512, 11.781], [9.305, 6.053, 7.378], [10.286, 1.172, 10.007], [6.349, 5.993, 7.333], [4.426, 5.478, 11.635], [3.647, 1.572, 11.273], [7.565, 9.588, 8.827], [6.233, 4.165, 5.397], [0.537, 10.362, 12.181], [6.339, 5.727, 5.727], [6.504, 0.295, 8.602], [4.966, 0.429, 9.044], [0.718, 8.894, 11.432], [2.498, 0.951, 5.712], [7.126, 8.416, 7.808], [6.422, 2.822, 6.264], [9.533, 4.225, 5.502], [0.087, 6.381, 9.672], [5.691, 7.15, 9.648], [3.605, 3.039, 11.941], [4.641, 9.51, 9.758], [5.906, 7.376, 8.039], [1.996, 3.344, 18.519], [8.118, 2.052, 19.006], [7.042, 9.817, 19.266], [8.848, 7.242, 22.413], [8.771, 8.973, 18.697], [1.844, 8.496, 20.829], [6.109, 8.298, 16.98], [1.847, 0.521, 21.023], [3.597, 9.908, 21.312], [5.347, 8.496, 20.831], [8.552, 7.888, 13.377], [0.1, 6.092, 22.836], [3.597, 3.285, 22.784], [8.847, 5.769, 21.027], [0.097, 8.532, 22.785], [5.345, 3.246, 20.827], [7.093, 3.284, 22.783], [7.096, 8.534, 22.788], [3.598, 0.845, 22.837], [5.533, 5.778, 14.021], [7.819, 7.107, 15.052], [3.684, 7.177, 15.863], [3.597, 4.657, 21.312], [0.097, 9.907, 21.315], [9.024, 3.13, 17.665], [7.211, 4.348, 19.216], [0.098, 3.284, 22.782], [7.096, 0.845, 22.842], [1.847, 3.247, 20.827], [8.038, 9.66, 13.538], [6.301, 1.929, 18.371], [3.598, 6.094, 22.84], [3.563, 4.684, 19.226], [8.846, 8.496, 20.831], [5.349, 0.521, 21.023], [1.94, 8.068, 15.265], [3.837, 0.362, 12.35], [5.346, 5.771, 21.024], [1.45, 3.852, 16.668], [7.096, 9.907, 21.317], [10.025, 1.498, 15.656], [1.848, 7.241, 22.411], [5.223, 3.748, 18.448], [10.461, 7.752, 14.407], [9.598, 7.191, 16.189], [8.846, 0.52, 21.028], [3.732, 2.686, 17.694], [5.348, 1.992, 22.411], [4.064, 10.075, 18.032], [8.847, 1.992, 22.412], [5.346, 7.242, 22.413], [7.095, 6.095, 22.837], [9.304, 5.191, 16.46], [0.208, 0.243, 17.231], [5.594, 5.162, 17.083], [0.098, 0.844, 22.838], [1.848, 1.994, 22.41], [0.25, 4.639, 19.198], [1.643, 9.794, 16.172], [5.877, 10.204, 17.58], [7.096, 4.658, 21.312], [0.069, 9.669, 19.135], [0.098, 4.658, 21.312], [8.797, 7.025, 18.207], [1.032, 7.127, 16.768], [0.166, 4.281, 14.051], [8.966, 5.056, 18.469], [1.85, 5.772, 21.021], [10.275, 3.515, 15.861], [3.593, 8.535, 22.782], [8.846, 3.246, 20.829], [5.637, 6.697, 15.842], [8.652, 6.362, 10.453], [8.006, 0.891, 14.678], [9.369, 9.113, 16.722], [3.501, 1.19, 15.463], [1.691, 4.813, 11.876], [1.107, 1.625, 18.281], [8.747, 0.559, 17.962], [6.15, 0.636, 15.797], [3.14, 7.466, 18.539]]}, "notes_on_the_results": {"known_limit": "Where our DFT code holds a lanthanide's 4f shell in the core, it uses pslibrary's PAW files with an added f projector. That projector was set by agreement with VASP, so a repeat in VASP isn't wholly independent. "}, "run_times": ["melt and quench of 2 cells with the learned potential PET-MAD, 64 runs (153 atoms): 2,595 to 5,361 s each on 4 vCPUs (AMD EPYC, Intel Xeon).", "r²SCAN relaxation in our DFT code, 128 runs (153 atoms): 208 to 2,687 s each on 16 vCPUs (AMD EPYC, Intel Xeon).", "HSE06 single point in our DFT code, 4 runs (153 atoms): 413 to 945 s each on 16 vCPUs (AMD EPYC, Intel Xeon)."]}